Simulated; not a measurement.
{"formula": "Ca2Rh3PtSb4", "space_group": "P-4m2", "property": "plasma frequency and Fermi velocity", "method": {"name": "r²SCAN", "program": "The DFT code and BoltzTraP2 26.3.1", "known_error": "In our tests on 28 metals, its plasma frequencies missed the measured ones by 13% in the median and were mostly too high, most of all in the magnets Fe and FeSn, at 1.7 and 2.6 times the measured."}, "notes": ["BoltzTraP2 interpolated the bands from 252 irreducible k-points. The sums over the Fermi surface are at 300 K, without spin–orbit coupling. The plasma frequency is Drude's, unscreened. All electrons are taken to have one mean free path λ, which isn't calculated. Correlations that make electrons heavier are left out."], "values": {"plasma_frequency_eV": 4.26, "rms_fermi_velocity_1e5_m_per_s": 5.35, "resistivity_times_mean_free_path_1e-16_ohm_m2": 15.3, "lowest_plasma_frequency_eV": 2.81, "highest_plasma_frequency_eV": 4.82, "resistivity_times_mean_free_path_along_best_axis_1e-16_ohm_m2": 11.7, "resistivity_times_mean_free_path_along_worst_axis_1e-16_ohm_m2": 39.5}, "structure": {"cell": {"a": 4.559, "c": 10.405}, "sites": [["Ca", "2g", 0, 0.5, 0.2455], ["Rh", "1a", 0, 0, 0], ["Rh", "2g", 0, 0.5, 0.6224], ["Pt", "1b", 0.5, 0.5, 0], ["Sb", "1c", 0.5, 0.5, 0.5], ["Sb", "1d", 0, 0, 0.5], ["Sb", "2g", 0, 0.5, 0.8691]], "relaxed_in": "r²SCAN", "starting_structure": "a calculated one from the Alexandria database"}, "ground_state": {"method": "r²SCAN", "program": "dft", "energy_above_hull_meV_per_atom": 87, "magnetic_order": "none"}, "notes_on_the_results": {"notes": ["The plasma frequency is 4.82 eV in the ab plane and 2.81 along c, with a root mean square of 4.26. On their own k-mesh, these sums have 0.52 states per eV and atom at the Fermi level.", "The resistivity times λ is 11.7 × 10⁻¹⁶ Ω m² in the ab plane and 39.5 along c, with a harmonic mean of 15.3."]}, "run_times": {"this_property": ["r²SCAN single point with band energies (10 atoms, 196 k-points, bands at 50 k-points): 23 s on 4 vCPUs (AMD EPYC).", "r²SCAN single point with band energies, 4 runs (10 atoms, 196 k-points): from 13 s (bands at 105 k-points) to 46 s (bands at 320 k-points) on 16 vCPUs, summing to 99 s.", "BoltzTraP2, band interpolation and Boltzmann transport, 3 runs (10 atoms, 7 bands): from 3 s (50 irreducible k-points) to 5 s (252 irreducible k-points) on 4 vCPUs (Intel Xeon), summing to 12 s.", "Together these used 29 vCPU-minutes."]}}